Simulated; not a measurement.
{"material": "AlN with Be on 16.7% of the cation sites and Ge on 16.7% of the cation sites, stress-free", "wanted": "its permittivity, stiffness and piezoelectric constants", "series": ["AlN with 8 Be on cation sites and 8 X on cation sites, in a cell of 48 formula units, stress-free: the element X changes", "AlN with n Be on cation sites and n Ge on cation sites, in a cell of 48 formula units, stress-free: the number n changes", "AlN with 8 X on cation sites and 8 Ge on cation sites, in a cell of 48 formula units, stress-free: the element X changes"], "method": "Plane-wave PAW DFT in our DFT code, at 0 K, in a neutral periodic cell of 48 formula units, Al32Be8Ge8N48, with a smooth cutoff centred at 570 eV (510 in HSE06). Structures were searched with the learned potential PET-MAD, and relaxed on the forces of r²SCAN+rVV10. The cations are in one fixed quasi-random arrangement. The cell's a and c are relaxed, and it keeps its hexagonal shape. Values in r²SCAN, PBEsol, LDA and HSE06 are each relaxed again in that functional, on its own lattice. Gaps are between the last filled and the first empty level on four k-points that include Γ, after a search for lower electronic states. Optical permittivities and Born charges are by perturbation theory, on k-points that our DFT code refines. The ions' harmonic response, the stiffness and the Berry phases are by finite differences on the k-point (¼, ¼, ¼), and in HSE06 on those four points.", "definitions": "Permittivities are relative and at fixed strain, stiffnesses are at fixed field, and piezoelectric constants are the proper ones. All are those of one domain, with no part from moving walls, hopping defects or a change of phase. Axis 3 is c, from a cation to the anion that it bonds along c, and the tensors are averaged about it. d33f = e33/C33 and e31f = e31 − e33·C13/C33 are a clamped film's, kt² = e33²/(e33² + ε₀·ε33·C33), and the sound speed is the longitudinal one at open circuit. The effective polar frequency is that at which one vibration with all the Born charges' strength would give the ions' part of the permittivity. The shifts are means along axis 3, for a field or a strain along it, and linearity is tested only there. Coordinations are Hoppe's effective ones.", "known_errors": ["Mean errors of r²SCAN+rVV10 against measurements at room temperature, with marks that were set beforehand: undoped wurtzites' stiffness, 5% on 15 values (mark 10%); undoped wurtzites' piezoelectric constants, 17% on 6 values (mark 20%); undoped wurtzites' static permittivity, 8% on 5 values (mark 15%); AlScN's stiffness, 5% on 14 values (mark 10%) and 8% on 6 changes with doping (mark 50%); AlScN's piezoelectric constants e, 10% on 11 values (mark 20%) and 22% on 2 changes with doping (mark 50%); AlScN's piezoelectric constants d, 13% on 7 values (mark 30%); d33 in wurtzite alloys other than AlScN, 57% on 4 values (mark 30%), which misses; their gain in d33, 37% on 6 changes with doping (mark 50%); AlN alloys' coupling, 36% on 7 values (mark 30%) and 65% on 2 changes with doping (mark 50%), which misses; AlN alloys' sound speed, 6% on 5 values (mark 7%) and 20% on 3 changes with doping (mark 50%); AlN alloys' static permittivity, 19% on 8 values (mark 20%); wurtzites' optical permittivity, 12% on 11 values (mark 10%) and 37% on 5 changes with doping (mark 50%), which misses.", "For AlN and its alloys alone, the sizes were off by these amounts: static permittivity −35 to +15% (9 values); constants e −13 to +24% (14 values); constants d −22 to +28% (9 values); coupling −4 to +94% (7 values); stiffness −16 to +14% (19 values); optical permittivity −6 to −3% (3 values).", "Most alloys' measured values are films' or resonators', and laboratories differ by up to about half, so that error may not all be the method's. Strained films, GaN's piezoelectric constants and hosts other than AlN, GaN and ZnO weren't checked against measurements.", "Against denser k-meshes, in three alloys, the semilocal permittivities, stiffnesses and e33 moved by 0.2% at most, and the shears' e by under 2%.", "In 8 polar cells VASP, along our DFT code's patterns of shifts, differed on average by 12.6% in the ions' part of ε33, 1.2% in e33 and 0.3% in C33.", "In 12 nitride alloys, the standard deviation between two or three quasi-random arrangements was 0 to 8% in e33, 1 to 12% in d33f and 0 to 5% in ε33."], "phases": {"wurtzite": {"static_permittivity_33": {"r²SCAN+rVV10": 10.0, "r²SCAN": 10.05, "PBEsol": 10.64, "LDA": 10.32, "HSE06": 9.93}, "static_permittivity_11": {"r²SCAN+rVV10": 8.73, "r²SCAN": 8.78, "PBEsol": 9.22, "LDA": 8.97, "HSE06": 8.66}, "optical_permittivity_33": {"r²SCAN+rVV10": 4.68, "r²SCAN": 4.66, "PBEsol": 5.11, "LDA": 4.99, "HSE06": 4.55}, "optical_permittivity_11": {"r²SCAN+rVV10": 4.48, "r²SCAN": 4.47, "PBEsol": 4.87, "LDA": 4.77, "HSE06": 4.38}, "e33_C_per_m2": {"r²SCAN+rVV10": 1.16, "r²SCAN": 1.1, "PBEsol": 1.26, "LDA": 1.33, "HSE06": 1.19}, "e31_C_per_m2": {"r²SCAN+rVV10": -0.43, "r²SCAN": -0.4, "PBEsol": -0.49, "LDA": -0.52, "HSE06": -0.43}, "e15_C_per_m2": {"r²SCAN+rVV10": -0.23, "r²SCAN": -0.2, "PBEsol": -0.27, "LDA": -0.3, "HSE06": -0.23}, "d33_pm_per_V": {"r²SCAN+rVV10": 3.8, "r²SCAN": 3.6, "PBEsol": 4.5, "LDA": 4.6, "HSE06": 3.9}, "d31_pm_per_V": {"r²SCAN+rVV10": -1.5, "r²SCAN": -1.4, "PBEsol": -1.9, "LDA": -1.9, "HSE06": -1.6}, "d15_pm_per_V": {"r²SCAN+rVV10": -1.9, "r²SCAN": -1.7, "PBEsol": -2.5, "LDA": -2.7, "HSE06": -2.0}, "d33f_pm_per_V": {"r²SCAN+rVV10": 2.98, "r²SCAN": 2.84, "PBEsol": 3.48, "LDA": 3.51, "HSE06": 3.08}, "e31f_C_per_m2": {"r²SCAN+rVV10": -0.73, "r²SCAN": -0.67, "PBEsol": -0.83, "LDA": -0.89, "HSE06": -0.74}, "thickness_coupling_kt2_percent": {"r²SCAN+rVV10": 3.7, "r²SCAN": 3.4, "PBEsol": 4.4, "LDA": 4.9, "HSE06": 4.0}, "C33_GPa": {"r²SCAN+rVV10": 389, "r²SCAN": 386, "PBEsol": 362, "LDA": 380, "HSE06": 385}, "C11_GPa": {"r²SCAN+rVV10": 395, "r²SCAN": 392, "PBEsol": 368, "LDA": 387, "HSE06": 394}, "C12_GPa": {"r²SCAN+rVV10": 128, "r²SCAN": 125, "PBEsol": 124, "LDA": 132, "HSE06": 128}, "C13_GPa": {"r²SCAN+rVV10": 99, "r²SCAN": 97, "PBEsol": 98, "LDA": 104, "HSE06": 102}, "C44_GPa": {"r²SCAN+rVV10": 118, "r²SCAN": 119, "PBEsol": 108, "LDA": 113, "HSE06": 119}, "sound_speed_along_c_km_per_s": {"r²SCAN+rVV10": 10.35, "r²SCAN": 10.32, "PBEsol": 10.05, "LDA": 10.2, "HSE06": 10.31}, "gap_eV": {"r²SCAN+rVV10": 3.45, "r²SCAN": 3.45, "PBEsol": 2.83, "LDA": 3.03, "HSE06": 4.37}, "lattice_constants_A": {"r²SCAN+rVV10": [3.066, 4.935], "r²SCAN": [3.07, 4.942], "PBEsol": [3.073, 4.943], "LDA": [3.048, 4.904], "HSE06": [3.066, 4.928]}, "what_explains_them_in_r²SCAN+rVV10": {"c_over_a": 1.61, "mean_u": 0.3798, "least_and_most_buckling_of_a_column_A": [0.55, 0.72], "volume_per_cation_site_A3": 20.09, "density_g_per_cm3": 3.77, "by_element": {"Al": {"coordination": 4.0, "bond_A": 1.88, "bader_charge_e": 2.5, "born_charge_11_33_e": [2.56, 2.71], "shift_against_N_pm_per_MV_per_cm": 0.21, "shift_against_N_pm_per_percent_of_strain": 0.93}, "Be": {"coordination": 3.8, "bond_A": 1.802, "bader_charge_e": 1.73, "born_charge_11_33_e": [1.81, 1.86], "shift_against_N_pm_per_MV_per_cm": 0.26, "shift_against_N_pm_per_percent_of_strain": -0.1}, "Ge": {"coordination": 3.9, "bond_A": 1.863, "bader_charge_e": 2.08, "born_charge_11_33_e": [3.01, 3.24], "shift_against_N_pm_per_MV_per_cm": 0.22, "shift_against_N_pm_per_percent_of_strain": 0.81}, "N": {"coordination": 3.9, "bond_A": 1.866, "bader_charge_e": -2.3, "born_charge_11_33_e": [-2.51, -2.66]}}, "largest_shear_stress_that_the_held_shape_leaves_GPa": 0.3, "effective_polar_frequency_11_33_per_cm": [633, 597], "ions'_part_of_the_permittivity_33": {"linear": 5.32, "between fields of ±1 MV/cm": 5.32}, "with_the_ions_clamped": {"e33_C_per_m2": -0.52, "C33_GPa": 492}, "ions'_part_of_e33_C_per_m2": {"linear": 1.68, "between strains of ±0.5%": 1.68}}}}, "changes": {"from": "AlN, stress-free", "the wurtzite phase's static permittivity along c": {"r²SCAN+rVV10": 0.85, "r²SCAN": 0.88, "PBEsol": 0.85, "LDA": 0.79, "HSE06": 0.78, "methods_agree_on_the_sign": "yes"}, "the wurtzite phase's e33, in C/m²": {"r²SCAN+rVV10": -0.35, "r²SCAN": -0.36, "PBEsol": -0.33, "LDA": -0.31, "HSE06": -0.34, "methods_agree_on_the_sign": "yes"}, "the wurtzite phase's d33 with its plane clamped, in pm/V": {"r²SCAN+rVV10": -0.94, "r²SCAN": -0.97, "PBEsol": -1.0, "LDA": -0.92, "HSE06": -0.94, "methods_agree_on_the_sign": "yes"}, "the wurtzite phase's thickness coupling kt², in %": {"r²SCAN+rVV10": -3.1, "r²SCAN": -3.0, "PBEsol": -3.2, "LDA": -3.0, "HSE06": -3.1, "methods_agree_on_the_sign": "yes"}, "the wurtzite phase's C33, in GPa": {"r²SCAN+rVV10": 5, "r²SCAN": 2, "PBEsol": 8, "LDA": 9, "HSE06": 4, "methods_agree_on_the_sign": "yes"}}, "r²SCAN+rVV10_structure_of_the_wurtzite_phase": {"cell_A": [[9.198, 0.0, 0.0], [0.0, 10.621, 0.0], [0.0, 0.0, 9.87]], "fractional_positions": {"Al": "0.9944 0.9952 0.9979; 0.1704 0.2437 0.0007; 0.0064 0.1681 0.2499; 0.9994 0.9997 0.5015; 0.1733 0.2427 0.5032; 0.0055 0.1654 0.7492; 0.1731 0.4130 0.7471; 0.9981 0.6681 0.2480; 0.1716 0.9244 0.2486; 0.0052 0.4982 0.5023; 0.9993 0.6677 0.7493; 0.1770 0.9255 0.7470; 0.3304 0.1645 0.2493; 0.4931 0.4124 0.2483; 0.4940 0.2430 0.5105; 0.3354 0.4996 0.9931; 0.5039 0.7599 0.9872; 0.4963 0.9254 0.2476; 0.4985 0.7602 0.5096; 0.4933 0.9251 0.7547; 0.8330 0.2437 0.9960; 0.6633 0.1622 0.2479; 0.6613 0.9999 0.4991; 0.8327 0.2450 0.5033; 0.6589 0.1666 0.7493; 0.8310 0.4155 0.7474; 0.6648 0.5029 0.9900; 0.8301 0.9201 0.2436; 0.6621 0.4987 0.5095; 0.8319 0.7545 0.5025; 0.6614 0.6667 0.7534; 0.8284 0.9167 0.7588", "Be": "0.1717 0.4091 0.2534; 0.3442 0.0028 0.0002; 0.3410 0.0066 0.5083; 0.3361 0.1654 0.7473; 0.4998 0.4108 0.7494; 0.3403 0.6665 0.7490; 0.6620 0.9929 0.0016; 0.8206 0.7589 0.9992", "Ge": "0.0028 0.4997 0.0002; 0.1720 0.7544 0.9902; 0.1665 0.7566 0.5072; 0.4963 0.2423 0.9898; 0.3322 0.6617 0.2469; 0.3331 0.4947 0.5101; 0.8356 0.4142 0.2516; 0.6681 0.6690 0.2495", "N": "0.0009 0.0004 0.1902; 0.1677 0.2582 0.1916; 0.0005 0.1670 0.4400; 0.1704 0.4162 0.4359; 0.9990 0.9973 0.6917; 0.1717 0.2484 0.6917; 0.0007 0.1644 0.9412; 0.1658 0.4164 0.9397; 0.0031 0.4978 0.1925; 0.1688 0.7494 0.1872; 0.0027 0.6673 0.4394; 0.1695 0.9159 0.4397; 0.0014 0.4996 0.6910; 0.1725 0.7485 0.6928; 0.9997 0.6677 0.9439; 0.1699 0.9178 0.9398; 0.3322 0.0015 0.1806; 0.4997 0.2502 0.1847; 0.3349 0.1605 0.4376; 0.4975 0.4171 0.4384; 0.3352 0.0098 0.6827; 0.4946 0.2556 0.6968; 0.3327 0.1606 0.9360; 0.5001 0.4137 0.9373; 0.3273 0.4986 0.1887; 0.4981 0.7472 0.1887; 0.3320 0.6655 0.4388; 0.4935 0.9187 0.4381; 0.3391 0.5048 0.6947; 0.4935 0.7500 0.6957; 0.3345 0.6671 0.9358; 0.4992 0.9257 0.9450; 0.6650 0.9999 0.1853; 0.8330 0.2518 0.1897; 0.6649 0.1694 0.4384; 0.8334 0.4182 0.4398; 0.6663 0.0001 0.6882; 0.8337 0.2490 0.6921; 0.6664 0.1627 0.9416; 0.8367 0.4170 0.9424; 0.6668 0.4994 0.1898; 0.8312 0.7481 0.1867; 0.6638 0.6660 0.4393; 0.8321 0.9169 0.4365; 0.6623 0.4976 0.6955; 0.8318 0.7485 0.6897; 0.6712 0.6696 0.9443; 0.8261 0.9115 0.9478"}}, "run_times": ["one phase's search with PET-MAD, and its r²SCAN+rVV10 relaxations in our DFT code, 2 runs (96 atoms): 239 to 310 s each on 8 vCPUs (Intel Xeon).", "r²SCAN+rVV10 relaxations and responses to fields and strains, for 1 phase, in our DFT code (96 atoms): 1,043 s on 16 vCPUs (Intel Xeon).", "the phases relaxed again in r²SCAN, in our DFT code, with steps from PET-MAD (96 atoms): 63 s on 8 vCPUs (Intel Xeon).", "r²SCAN relaxations and responses to fields and strains, for 1 phase, in our DFT code (96 atoms): 630 s on 16 vCPUs (Intel Xeon).", "the phases relaxed again in PBEsol, in our DFT code, with steps from PET-MAD (96 atoms): 35 s on 8 vCPUs (Intel Xeon).", "PBEsol relaxations and responses to fields and strains, for 1 phase, in our DFT code (96 atoms): 321 s on 16 vCPUs (Intel Xeon).", "the phases relaxed again in LDA, in our DFT code, with steps from PET-MAD (96 atoms): 53 s on 8 vCPUs (Intel Xeon).", "LDA relaxations and responses to fields and strains, for 1 phase, in our DFT code (96 atoms): 149 s on 16 vCPUs (AMD EPYC).", "HSE06 relaxations and responses to fields and strains, for 1 phase, in our DFT code (96 atoms): 10,945 s on 16 vCPUs (Intel Xeon Platinum 8259CL)."]}